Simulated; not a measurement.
{"formula": "C9H9BrO", "space_group": "P2_1/c", "property": "electric field gradients and quadrupole couplings", "method": {"name": "r²SCAN+rVV10", "program": "dft", "known_error": "In our tests on 74 crystals, 83 quadrupole couplings of various elements lay typically 10% from the measured ones, and within 25% four times in five, though small ones can be far off."}, "notes": ["The gradients are for atoms at rest. Vzz is the tensor's principal value of largest size. A coupling is the size of eQVzz/h, for the isotope's tabulated quadrupole moment Q (Stone, IAEA, INDC(NDS)-0833, 2021). A site's number counts its element's sites in the structure's order.", "Our tests had no ²H. Where water or a CH₃, NH₃ or NH₄ group turns, a measured coupling is an average, and can be far smaller.", "The remaining notes are on the crystal's structure and ground state.", "In a crystal of molecules, the gap in r²SCAN+rVV10 was typically 35 to 45% narrower than by G₀W₀ in our tests."], "caution": "Some of these results are doubtful; see the notes after them.", "values": {"sites": {"C1": {"Vzz_1e21_V_per_m2": 1.01, "asymmetry": 0.78}, "C2": {"Vzz_1e21_V_per_m2": 2.71, "asymmetry": 0.12}, "C3": {"Vzz_1e21_V_per_m2": 2.76, "asymmetry": 0.47}, "C4": {"Vzz_1e21_V_per_m2": 3.0, "asymmetry": 0.04}, "C5": {"Vzz_1e21_V_per_m2": 4.44, "asymmetry": 0.21}, "C6": {"Vzz_1e21_V_per_m2": 2.64, "asymmetry": 0.47}, "C7": {"Vzz_1e21_V_per_m2": 2.85, "asymmetry": 0.12}, "C8": {"Vzz_1e21_V_per_m2": 3.13, "asymmetry": 0.46}, "C9": {"Vzz_1e21_V_per_m2": 2.94, "asymmetry": 0.02}, "H1": {"Vzz_1e21_V_per_m2": 2.84, "asymmetry": 0.06, "isotope": "2H", "quadrupole_coupling_size_MHz": 0.196, "highest_NQR_line_MHz": 0.15}, "H2": {"Vzz_1e21_V_per_m2": 2.75, "asymmetry": 0.02, "isotope": "2H", "quadrupole_coupling_size_MHz": 0.19, "highest_NQR_line_MHz": 0.144}, "H3": {"Vzz_1e21_V_per_m2": 2.69, "asymmetry": 0.02, "isotope": "2H", "quadrupole_coupling_size_MHz": 0.186, "highest_NQR_line_MHz": 0.14}, "H4": {"Vzz_1e21_V_per_m2": 2.85, "asymmetry": 0.06, "isotope": "2H", "quadrupole_coupling_size_MHz": 0.197, "highest_NQR_line_MHz": 0.151}, "H5": {"Vzz_1e21_V_per_m2": 2.67, "asymmetry": 0.04, "isotope": "2H", "quadrupole_coupling_size_MHz": 0.184, "highest_NQR_line_MHz": 0.14}, "H6": {"Vzz_1e21_V_per_m2": 2.56, "asymmetry": 0.07, "isotope": "2H", "quadrupole_coupling_size_MHz": 0.177, "highest_NQR_line_MHz": 0.136}, "H7": {"Vzz_1e21_V_per_m2": 2.86, "asymmetry": 0.06, "isotope": "2H", "quadrupole_coupling_size_MHz": 0.198, "highest_NQR_line_MHz": 0.151}, "H8": {"Vzz_1e21_V_per_m2": 2.84, "asymmetry": 0.05, "isotope": "2H", "quadrupole_coupling_size_MHz": 0.196, "highest_NQR_line_MHz": 0.15}, "H9": {"Vzz_1e21_V_per_m2": 3.05, "asymmetry": 0.21, "isotope": "2H", "quadrupole_coupling_size_MHz": 0.211, "highest_NQR_line_MHz": 0.169}, "O": {"Vzz_1e21_V_per_m2": -16.0, "asymmetry": 0.93, "isotope": "17O", "quadrupole_coupling_size_MHz": 9.88, "highest_NQR_line_MHz": 2.64}, "Br": {"Vzz_1e21_V_per_m2": 68.9, "asymmetry": 0.04, "Vzz_axis": "towards a neighbouring C", "isotope": "79Br", "quadrupole_coupling_size_MHz": 514, "highest_NQR_line_MHz": 257}}}, "structure": {"cell": {"a": 11.906, "b": 4.87, "c": 15.872, "beta": 120.76}, "sites": [["C", "4e", 0.1076, 0.0577, 0.1369], ["C", "4e", 0.1198, 0.717, 0.2691], ["C", "4e", 0.171, 0.5865, 0.7346], ["C", "4e", 0.201, 0.6035, 0.3616], ["C", "4e", 0.2287, 0.1377, 0.1326], ["C", "4e", 0.3013, 0.5057, 0.7921], ["C", "4e", 0.3318, 0.6813, 0.4179], ["C", "4e", 0.333, 0.2078, 0.2386], ["C", "4e", 0.3836, 0.6227, 0.883], ["H", "4e", 0.0191, 0.6496, 0.2245], ["H", "4e", 0.0402, 0.5739, 0.5763], ["H", "4e", 0.0544, 0.2417, 0.1367], ["H", "4e", 0.1635, 0.052, 0.8897], ["H", "4e", 0.2633, 0.5345, 0.6081], ["H", "4e", 0.3157, 0.0854, 0.7573], ["H", "4e", 0.3935, 0.587, 0.4891], ["H", "4e", 0.4859, 0.565, 0.9247], ["H", "4e", 0.4911, 0.1286, 0.7509], ["O", "4e", 0.4627, 0.1882, 0.2593], ["Br", "4e", 0.2005, 0.0681, 0.539]], "relaxed_in": "r²SCAN+rVV10", "starting_structure": "a measured one from the Crystallography Open Database"}, "ground_state": {"method": "r²SCAN+rVV10", "program": "dft", "energy_above_hull_meV_per_atom": 163, "magnetic_order": "none"}, "notes_on_the_results": {"notes": ["Among the atoms of Br, Vzz lies along 2 different directions.", "By Löwdin's projections, Br's p orbital along the axis of Vzz holds 1.25 electrons, and the two across it 1.96 each on average. These counts move charge from anions to cations, so they compare only between sites with like neighbours, and to about 0.03 electron. In our tests such counts followed large changes of a gradient, but not always those of about 10%.", "Where the asymmetry is near 1, Vzz's sign and axis say little.", "The remaining notes are on the crystal's structure and ground state.", "Its volume ends 7% smaller than in the measured structure from which it began. The calculation leaves out thermal and zero-point expansion."]}, "run_times": {"this_property": ["r²SCAN+rVV10 single point with electric field gradients (80 atoms, 48 k-points): 25 s on 16 vCPUs (AMD EPYC).", "r²SCAN+rVV10 single point (80 atoms, 48 k-points): 52 s on 16 vCPUs (Intel Xeon).", "Together these used 21 vCPU-minutes."]}}